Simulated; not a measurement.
{"formula": "MgO", "space_group": "P6_3/mmc", "property": "orbital make-up of the electronic states", "method": {"name": "r²SCAN, with Löwdin's projections of the states", "program": "our DFT code", "known_error": "In our tests on 61 crystals, our DFT code and VASP agreed within 0.05 eV on a centre and 1 point on a share nine times in ten, but another choice of orbitals often changes a share by 10 to 60% of itself, and typically moves a centre by 0.1 eV, or by 0.3 for an early metal's d and 0.7 for a metal's p."}, "notes": ["Our DFT code projects the states on free atoms' orbitals, made orthogonal by Löwdin's method, and our own script averages over energy, so counts and shares are approximate.", "A shell's centre is the mean energy of the middle 80% of its filled states, over all its element's atoms, and its marks are the means around their 10% and 90% points. Its count includes its share of the bonds, so a formally empty shell has one too.", "What a shell has below the lowest energy that is counted, as in the 2s bands of N, O and F, is left out, so its count can be short.", "Energies are from the valence-band top, and states are counted down to −12 eV. A shell may have gaps between its marks, so its centre is a mean and needn't be a level. Weight in a distant band can pull a mark far out, and the centre too.", "The shares of the highest filled and the lowest empty state are means over any states that are degenerate with them. Those within 0.3 eV can differ, since a flatter band nearby can outweigh that state.", "The remaining notes are on the crystal's structure and ground state.", "The gap in r²SCAN is typically 20 to 30% too narrow, by our tests."], "caution": "Some of these results are doubtful; see the notes after them.", "values": {"filled_shells": {"O 2p": {"electrons_per_atom": 5.5, "centre_eV": -1.84, "lower_mark_eV": -3.5, "upper_mark_eV": -0.6}}, "shares_within_0.3_eV_of_the_valence_band_top_percent": {"O 2p": 98, "the rest": 2}, "shares_within_0.3_eV_of_the_conduction_band_bottom_percent": {"O 2p": 3, "the rest": 97}, "shares_of_the_highest_filled_state_percent": {"O 2p": 99, "the rest": 1}, "shares_of_the_lowest_empty_state_percent": {"the rest": 100}}, "structure": {"cell": {"a": 3.484, "c": 4.186}, "sites": [["Mg", "2c", "1/3", "2/3", 0.25], ["O", "2d", "1/3", "2/3", 0.75]], "relaxed_in": "r²SCAN", "starting_structure": "a calculated one from the Open Quantum Materials Database"}, "ground_state": {"method": "r²SCAN", "program": "our DFT code", "energy_above_hull_meV_per_atom": 62, "magnetic_order": "none"}, "notes_on_the_results": {"notes": ["The rest of the states lies in shells that aren't named, such as most elements' outer s, or in no orbital, as between the atoms. At the conduction-band bottom it is so large that the named shells are a poor description. Most metals' empty p shells aren't projected on, so their neighbours' counts and shares take in part of that weight.", "The remaining notes are on the crystal's structure and ground state.", "The crystal lies 62 meV per atom above another structure of this formula, a measured one (COD 9006768) in space group Fm-3m."]}, "run_times": {"this_property": ["Our DFT code, r²SCAN single point with density of states (4 atoms, 384 k-points, 4,212-point k-mesh for the density of states): 7 s on 4 vCPUs (AMD EPYC)."]}}